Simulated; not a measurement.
{"formula": "Sc11Ga4Al9", "space_group": "Cmmm", "property": "relaxed structure and formation energy", "method": {"name": "r²SCAN", "program": "dft", "known_error": "On alloys and other crystals with few anions or none in our tests, it missed measured formation enthalpies by 0.05 eV per atom and volumes by 1.5% on average. Its competing phases and elements may have used any of our builds. Put on one zero, their energies agreed within 0.13 meV per atom in nine of ten, but about one magnetic run in fifty ended in another state."}, "notes": ["A learned potential took the relaxation's first steps, and DFT finished it. No distortion of lower symmetry was looked for, except any that an order of spins or orbitals brings, so the crystal may be unstable against one.", "The hull is built from a list of measured and predicted phases of these elements, in the same method. Most of those were relaxed by a learned potential and then loosely by DFT, which in a few left the potential's cell as it was.", "In our tests the cohesive energies of 22 transition metals missed by 0.4 eV per atom on average, and a compound carries its elements' errors in proportion.", "The states at the Fermi level are averaged over about 0.1 eV.", "A label such as Sc1 counts that element's sites, in the structure's order.", "The formation energy is relative to hcp Sc (ferromagnetic in r²SCAN, unlike the real metal; the moments lower that metal by about 40 meV per Sc atom), α-Ga and fcc Al.", "Our list of phases has no other structure of this formula, so none was compared."], "caution": "Some of these results are doubtful; see the notes after them.", "structure": {"cell": {"a": 13.342, "b": 20.422, "c": 3.333}, "sites": [["Sc", "2a", 0, 0, 0], ["Sc", "4g", 0.2969, 0, 0], ["Sc", "4i", 0, 0.1632, 0], ["Sc", "4i", 0, 0.3706, 0], ["Sc", "8p", 0.2282, 0.1783, 0], ["Ga", "8q", 0.1579, 0.3984, 0.5], ["Al", "2c", 0.5, 0, 0.5], ["Al", "8q", 0.1036, 0.2682, 0.5], ["Al", "8q", 0.1412, 0.0736, 0.5]], "relaxed_in": "r²SCAN", "before_relaxation": {"source": "a calculated one from the Alexandria database", "space_group": "Cmmm", "cell": {"a": 13.446, "b": 20.582, "c": 3.311}, "sites": [["Sc", "2a", 0, 0, 0], ["Sc", "4g", 0.2942, 0, 0], ["Sc", "4i", 0, 0.1626, 0], ["Sc", "4i", 0, 0.3707, 0], ["Sc", "8p", 0.2275, 0.1787, 0], ["Ga", "8q", 0.1582, 0.3984, 0.5], ["Al", "2c", 0.5, 0, 0.5], ["Al", "8q", 0.1036, 0.2681, 0.5], ["Al", "8q", 0.1393, 0.0745, 0.5]]}}, "values": {"formation_energy_eV_per_atom": -0.516, "energy_above_hull_meV_per_atom": 57, "cohesive_energy_eV_per_atom": 4.18, "band_gap_eV": 0.0, "states_at_fermi_level_per_eV_per_atom": 0.36, "unenhanced_sommerfeld_coefficient_mJ_per_K2_per_mol_of_atoms": 0.85, "density_g_per_cm3": 3.72, "volume_Å3_per_atom": 18.92, "magnetic_order": "antiferromagnetic", "kind_of_order_is_decided_in_this_method": true, "net_moment_μB_per_formula_unit": 0.0, "dimensions_of_bonding": 3, "is_polar": false, "nearest_neighbours_Å": {"Sc–Ga": 2.73, "Ga–Al": 2.74, "Sc–Al": 2.93}, "neighbours": {"Sc1": "8 Al at 2.93 Å and 4 Sc at 3.33 Å [cuboctahedron]", "Sc2 and Sc4": "4 Ga at 2.73 to 2.74 Å, 6 Al at 3.01 to 3.18 Å and 2 Sc at 3.33 Å", "Sc3": "8 Al (4 at 3.05 and 4 at 3.11 Å) and 5 Sc (2 at 3.06 and 3 at 3.33 Å)", "Sc5": "2 Ga at 2.75 Å, 6 Al (2 at 2.95, 2 at 2.99 and 2 at 3.00 Å) and 4 Sc (1 at 2.99, 1 at 3.06 and 2 at 3.33 Å)", "Ga": "6 Sc (2 at 2.73, 2 at 2.74 and 2 at 2.75 Å) and 3 Al (1 at 2.74, 1 at 2.76 and 1 at 2.96 Å)", "Al1": "4 Ga at 2.96 Å and 8 Sc (4 at 3.12 and 4 at 3.18 Å)", "Al2 and Al3": "1 Ga at 2.74 to 2.76 Å, 1 Al at 2.77 to 3.01 Å and 8 Sc at 2.93 to 3.11 Å"}, "shortest_distances_of_other_pairs_Å": {"Ga–Ga": 3.33}, "lowest_mixture_of_other_formulas": [{"formula": "ScAl2", "space_group": "Fd-3m", "share_of_atoms": 0.5, "formation_energy_eV_per_atom": -0.53, "structure_is_from": "the Materials Project"}, {"formula": "Sc3Ga2", "space_group": "I4/mcm", "share_of_atoms": 0.417, "formation_energy_eV_per_atom": -0.643, "structure_is_from": "the Materials Project"}, {"formula": "ScAl", "space_group": "Pbam", "share_of_atoms": 0.083, "formation_energy_eV_per_atom": -0.479, "structure_is_from": "OQMD"}], "energy_above_that_mixture_meV_per_atom": 57}, "notes_on_the_results": {"notes": ["DFT often gives a metal weak moments that the real one lacks, so this one's may not be real."]}, "run_times": {"relaxation_and_ground_state": ["The learned potential PET-MAD, first guess at the structure, which DFT may not use (24 atoms): 12 s on 4 vCPUs (Intel Xeon).", "r²SCAN single point (24 atoms, 24 k-points, spin-polarised): 29 s on 4 vCPUs (AMD EPYC).", "r²SCAN single point, 20 runs: from 8 s (24 atoms, 99 k-points, light settings) to 3.0 min (96 atoms, 3×3×3 k-mesh, spin-polarised, light settings) on 16 vCPUs, summing to 18 min.", "r²SCAN relaxation (24 atoms, 99 k-points, spin-polarised, 7 steps): 65 s on 16 vCPUs (AMD EPYC).", "r²SCAN single point with band energies (24 atoms, 192 k-points, bands at 111 k-points, spin-polarised): 2.0 min on 16 vCPUs (Intel Xeon).", "Together these used 5.7 vCPU-hours."]}}